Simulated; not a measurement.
{"formula": "Ba7Sb3O2", "space_group": "I4/mmm", "property": "plasma frequency and Fermi velocity", "method": {"name": "r²SCAN+rVV10", "program": "The DFT code and BoltzTraP2 26.3.1", "known_error": "In our tests on 28 metals, its plasma frequencies missed the measured ones by 13% in the median and were mostly too high, most of all in the magnets Fe and FeSn, at 1.7 and 2.6 times the measured."}, "notes": ["BoltzTraP2 interpolated the bands from 335 irreducible k-points. The sums over the Fermi surface are at 300 K, without spin–orbit coupling. The plasma frequency is Drude's, unscreened. All electrons are taken to have one mean free path λ, which isn't calculated. Correlations that make electrons heavier are left out."], "structure": {"cell": {"a": 5.317, "c": 28.766}, "sites": [["Ba", "2a", 0, 0, 0], ["Ba", "4e", 0, 0, 0.2005], ["Ba", "8g", 0, 0.5, 0.0954], ["Sb", "2b", 0, 0, 0.5], ["Sb", "4e", 0, 0, 0.3214], ["O", "4e", 0, 0, 0.0945]], "relaxed_in": "r²SCAN+rVV10", "starting_structure": "a calculated one from the Alexandria database"}, "values": {"plasma_frequency_eV": 1.79, "rms_fermi_velocity_1e5_m_per_s": 3.2, "resistivity_times_mean_free_path_1e-16_ohm_m2": 51.4, "lowest_plasma_frequency_eV": 1.19, "highest_plasma_frequency_eV": 2.03, "resistivity_times_mean_free_path_along_best_axis_1e-16_ohm_m2": 40.2, "resistivity_times_mean_free_path_along_worst_axis_1e-16_ohm_m2": 115}, "ground_state": {"method": "r²SCAN+rVV10", "program": "dft", "energy_above_hull_meV_per_atom": 17, "magnetic_order": "none"}, "notes_on_the_results": {"notes": ["The plasma frequency is 2.03 eV in the ab plane and 1.19 along c, with a root mean square of 1.79. On their own k-mesh, these sums have 0.41 states per eV and atom at the Fermi level.", "The resistivity times λ is 40.2 × 10⁻¹⁶ Ω m² in the ab plane and 115 along c, with a harmonic mean of 51.4."]}, "run_times": {"this_property": ["r²SCAN+rVV10 single point with band energies, 7 runs (12 atoms, 128 k-points): from 10 s (bands at 30 k-points) to 39 s (bands at 320 k-points) on 16 vCPUs (AMD EPYC), summing to 3.3 min.", "BoltzTraP2, band interpolation and Boltzmann transport, 4 runs (12 atoms, 7 bands): from 2 s (30 irreducible k-points) to 4 s (335 irreducible k-points) on 4 vCPUs (AMD EPYC), summing to 11 s.", "Together these used 53 vCPU-minutes."]}}